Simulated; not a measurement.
{"formula": "Rh2ZnB2", "space_group": "I4/mmm", "property": "Bader charges", "method": {"name": "r²SCAN, with Bader's analysis of the density", "program": "our DFT code", "known_error": "In our tests on over 100 crystals, our DFT code's and VASP's mean charges of an element differed by 0.01 e in the median, and by about 0.3 e at most, in perchlorates, where our DFT code's match a calculation with all the electrons."}, "notes": ["A Bader charge is not an oxidation state: in a salt it's usually smaller, and in an alloy it also counts how the atoms share the space.", "Our own script averages the atoms' charges, and gives any maximum of the density on a bond between two like atoms of a non-metal or metalloid to those atoms.", "Electrons between the atoms, as in an electride, count as an atom's unless the density has a maximum there."], "values": {"mean_charges_e": {"Rh": -0.43, "Zn": 0.3, "B": 0.28}, "mean_basin_volumes_Å3": {"Rh": 15.1, "Zn": 11.4, "B": 6.3}}, "structure": {"cell": {"a": 2.931, "c": 12.64}, "sites": [["Rh", "4e", 0, 0, 0.3728], ["Zn", "2a", 0, 0, 0], ["B", "4d", 0, 0.5, 0.25]], "relaxed_in": "r²SCAN", "starting_structure": "a calculated one from the Open Quantum Materials Database"}, "ground_state": {"method": "r²SCAN", "program": "our DFT code", "energy_above_hull_meV_per_atom": 36, "magnetic_order": "none"}, "run_times": {"this_property": ["Our DFT code, r²SCAN single point with Bader charges (5 atoms, 1,600 k-points): 12 s on 4 vCPUs (AMD EPYC)."]}}